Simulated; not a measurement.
{"formula": "C14H26NiO6", "space_group": "P-1", "property": "refractive index and optical absorption", "method": {"name": "r²SCAN+rVV10 by independent particles, moved to HSE06's gap, without excitons, local fields, phonons or spin–orbit coupling", "program": "dft", "known_error": "We have no test on magnets, and in our tests on 54 other crystals with direct gaps over 1.2 eV, it missed the refractive index measured below the gap by 3% on average."}, "notes": ["In a magnet one shift for all transitions is crude, and those within an ion's own shell, which colour many such crystals, are missing.", "The onsets share the error of HSE06's gap. In our tests on 44 magnetic insulators of 3d metals, HSE06 missed the measured gap, mostly an edge of absorption, by 0.7 eV on average, and was usually too wide.", "Coordinates of k are in the reciprocal axes of the conventional cell.", "The remaining notes are on the crystal's structure and ground state.", "Without a U, the gap in r²SCAN+rVV10 of a compound with moments on an open d shell can be several times too narrow.", "r²SCAN+rVV10 can choose the wrong magnetic order, or give one to a crystal that really has none."], "caution": "The crystal's structure or ground state is in some doubt; see the notes after the results.", "values": {"refractive_index_at_long_wavelengths": 1.65, "electronic_permittivity": 2.71, "refractive_index_at_589_nm": 1.67, "refractive_index_at_589_nm_by_polarisation": {"at 52° from a": 1.55, "at 39° from b": 1.69, "at 39° from a": 1.78}, "birefringence_at_long_wavelengths": 0.201, "birefringence_at_589_nm": 0.234, "abbe_number": 32, "onset_of_direct_absorption_at_1_per_μm_eV": 4.45, "onset_above_band_gap_eV": 0.34, "onset_of_direct_absorption_at_10_per_μm_eV": 4.83, "direct_absorption_at_589_nm_per_μm": 0, "efficiency_of_an_ideal_solar_cell_0.5_μm_thick_by_direct_absorption_percent": 0.0}, "structure": {"cell": {"a": 5.2, "b": 8.632, "c": 9.044, "alpha": 74.99, "beta": 81.15, "gamma": 76.64}, "sites": [["Ni", "1a", 0, 0, 0], ["H", "2i", 0.0212, 0.5308, 0.3266], ["H", "2i", 0.2149, 0.798, 0.493], ["H", "2i", 0.1817, 0.1874, 0.2649], ["H", "2i", 0.2047, 0.5692, 0.8147], ["H", "2i", 0.2526, 0.5874, 0.4937], ["H", "2i", 0.2277, 0.9124, 0.6834], ["H", "2i", 0.2551, 0.4599, 1.0071], ["H", "2i", 0.3062, 0.1469, 0.4458], ["H", "2i", 0.3749, 0.3174, 0.2994], ["H", "2i", 0.4248, 0.0435, 0.7093], ["H", "2i", 0.4949, 0.7012, 0.3914], ["H", "2i", 0.497, 0.4186, 0.8578], ["H", "2i", 0.4989, 0.855, 0.9478], ["C", "2i", -0.003, 0.3491, 0.7504], ["C", "2i", 0.1378, 0.7604, 0.2818], ["C", "2i", 0.1532, 0.3176, 0.8721], ["C", "2i", 0.2822, 0.7065, 0.4242], ["C", "2i", 0.2825, 0.4505, 0.8874], ["C", "2i", 0.3503, 0.1909, 0.3218], ["C", "2i", 0.4011, 0.9162, 0.7358], ["O", "2i", 0.1526, 0.9016, 0.2], ["O", "2i", 0.1997, 0.1819, 0.9711], ["O", "2i", 0.3384, 0.8619, 0.8985]], "relaxed_in": "r²SCAN+rVV10", "starting_structure": "a measured one from the Crystallography Open Database"}, "ground_state": {"method": "r²SCAN+rVV10", "program": "dft", "energy_above_hull_meV_per_atom": 116, "magnetic_order": "ferromagnetic", "kind_of_order_is_decided_in_this_method": false}, "notes_on_the_results": {"notes": ["Every transition is moved up by 1.52 eV, which makes the least direct gap 4.14 eV, as in HSE06. The band gap in HSE06 is 4.11 eV, and without a phonon or the flip of a spin nothing is absorbed between the two.", "The transition across r²SCAN+rVV10's least direct gap, at a point near k = (0.5, 0.33, 0.33), is forbidden or nearly so: its Kane energy 2|p|²/m is under 0.01 eV. The first transition at that point whose mean Kane energy is 1 eV or more lies 0.88 eV higher.", "Direct absorption that is under 1 per μm, but can still matter in a thick piece, begins at the least direct gap of 4.14 eV.", "Some polarisation reaches 1 per μm at 4.23 eV, and each has done so by 4.53 eV. But they don't all reach it at once until 4.88 eV.", "Up to 11 eV, the mean ε₂, smoothed by 0.1 eV, has peaks of 2.5 at 5.2 eV, 1.0 at 6.6 eV and 1.8 at 8.3 eV.", "The remaining notes are on the crystal's structure and ground state.", "Its volume ends 7% smaller than in the measured structure from which it began. The calculation leaves out thermal and zero-point expansion.", "The magnetic order is undecided, since the lowest states are too close to rank with confidence."]}, "run_times": {"this_property": ["HSE06 single point with band energies (47 atoms, 24 k-points, bands at 5 k-points, spin-polarised): 39 s on 16 vCPUs (AMD EPYC).", "r²SCAN+rVV10 single point with independent-particle optics (47 atoms, 120 k-points, 176 bands, k·p interpolation between the k-points, spin-polarised): 94 s on 16 vCPUs (AMD EPYC).", "r²SCAN+rVV10 single point with independent-particle optics (47 atoms, 120 k-points, 1 k-point for the optics, 68 empty bands, spin-polarised): 1.7 min on 16 vCPUs (AMD EPYC).", "Together these used 63 vCPU-minutes."]}}